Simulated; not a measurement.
{"formula": "Ca2NiAtO6", "space_group": "P2_1/c", "property": "Bader charges", "method": {"name": "r²SCAN+U (U = 2.4 eV on Ni), with Bader's analysis of the density", "program": "our DFT code", "known_error": "In our tests on over 100 crystals, our DFT code's and VASP's mean charges of an element differed by 0.01 e in the median, and by about 0.3 e at most, in perchlorates, where our DFT code's match a calculation with all the electrons."}, "notes": ["A Bader charge is not an oxidation state: in a salt it's usually smaller, and in an alloy it also counts how the atoms share the space.", "Our own script averages the atoms' charges, and gives any maximum of the density on a bond between two like atoms of a non-metal or metalloid to those atoms.", "Electrons between the atoms, as in an electride, count as an atom's unless the density has a maximum there.", "The values leave out spin–orbit coupling.", "The remaining notes are on the crystal's structure and ground state.", "Nearly all the compounds of At from which the hull is built are copies of like elements' compounds, so a missing competing phase is likelier than usual.", "Spin–orbit coupling, left out unless a result names it, is strong in At. In our r²SCAN tests it raised four astatides' formation energies by 0.2 eV per At atom, lowered KAtF₄'s by as much, and narrowed the astatides' gaps by up to 0.9 eV.", "r²SCAN+U can choose the wrong magnetic order, or give one to a crystal that really has none."], "caution": "The crystal's structure or ground state is in some doubt; see the notes after the results.", "structure": {"cell": {"a": 5.527, "b": 5.727, "c": 9.573, "beta": 124.33}, "sites": [["Ca", "4e", 0.2297, 0.0584, 0.7471], ["Ni", "2a", 0, 0, 0], ["At", "2d", 0.5, 0, 0.5], ["O", "4e", 0.1426, 0.2016, 0.4472], ["O", "4e", 0.2441, 0.7015, 0.4427], ["O", "4e", 0.3546, 0.0411, 0.2474]], "relaxed_in": "r²SCAN+U (U = 2.4 eV on Ni)", "starting_structure": "a guess, made by putting other elements into another crystal's structure, with its cell estimated from like compounds, by learned potentials and a fit to DFT's volumes"}, "values": {"mean_charges_e": {"Ca": 1.61, "Ni": 1.38, "At": 2.9, "O": -1.25}, "mean_basin_volumes_Å3": {"Ca": 11.6, "Ni": 8.7, "At": 12.8, "O": 13.4}}, "ground_state": {"method": "r²SCAN+U", "program": "our DFT code", "energy_above_hull_meV_per_atom": 18, "magnetic_order": "ferromagnetic"}, "notes_on_the_results": {"notes": ["The remaining notes are on the crystal's structure and ground state.", "The crystal comes out as a metal with its U, which suits insulators: a U favours moments, and an order of charges or orbitals that would open a gap can be missed."]}, "run_times": {"this_property": ["Our DFT code, r²SCAN+U single point with Bader charges (20 atoms, 350 k-points, spin-polarised): 2.0 min on 16 vCPUs (Intel Xeon)."]}}